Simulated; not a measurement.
{"formula": "ZnP4O11", "space_group": "P2_1/c", "property": "band gap under pressure", "method": {"name": "r²SCAN, from cells of slightly less and more volume with the shape and atoms relaxed, at 0 K", "program": "dft", "known_error": "In our tests of r²SCAN on nine mostly stiff crystals without moments, the gap's dE/d ln V was on average 1.0 eV from the measured one and its dE/dP 7 meV per GPa, though a soft crystal's error per GPa can be many times that."}, "notes": ["The remaining notes are on the crystal's structure and ground state.", "The gap in r²SCAN is typically 20 to 30% too narrow, by our tests."], "caution": "Some of these results are doubtful; see the notes after them.", "structure": {"cell": {"a": 5.328, "b": 22.305, "c": 7.438, "beta": 110.21}, "sites": [["Zn", "4e", 0.006, 0.114, 0.3694], ["P", "4e", 0.3058, 0.072, 0.8105], ["P", "4e", 0.321, 0.6784, 0.5544], ["P", "4e", 0.3884, 0.6953, 0.9685], ["P", "4e", 0.3996, 0.0356, 0.2062], ["O", "4e", 0.0703, 0.0756, 0.6371], ["O", "4e", 0.0845, 0.6551, 0.4036], ["O", "4e", 0.1763, 0.6839, 0.0494], ["O", "4e", 0.214, 0.0448, 0.3108], ["O", "4e", 0.229, 0.0455, 0.9789], ["O", "4e", 0.2506, 0.6939, 0.736], ["O", "4e", 0.3416, 0.5663, 0.2509], ["O", "4e", 0.3601, 0.1615, 0.4777], ["O", "4e", 0.4272, 0.1359, 0.881], ["O", "4e", 0.4462, 0.5367, 0.7027], ["O", "4e", 0.4621, 0.7339, 0.5013]], "relaxed_in": "r²SCAN", "starting_structure": "a measured one from the Crystallography Open Database"}, "values": {"gap_slope_with_pressure_meV_per_GPa": null, "gap_slope_with_log_volume_eV": null, "least_direct_gap_slope_with_log_volume_eV": null, "hydrostatic_bulk_modulus_GPa": 41.5}, "ground_state": {"method": "r²SCAN", "program": "dft", "energy_above_hull_meV_per_atom": 0, "band_gap_eV": 5.78, "magnetic_order": "none"}, "notes_on_the_results": {"notes": ["With 2% less and more volume (steps of 0.02 in ln V), and the shape and atoms relaxed, the pressure changes by +0.84 and −0.82 GPa, which is a bulk modulus of 41.5 GPa. Each 1% of volume changes a by 0.62%, b by 0.20% and c by 0.29%, and the angles too.", "The r²SCAN gap changes by +28 meV when squeezed and by −36 meV when stretched. Those make no single slope. The squeezed side alone gives a dE/d ln V of −1.38 eV and the stretched side −1.81, and neither counts as a result.", "The least direct gap changes by +31 meV when squeezed and by −43 meV when stretched. Those make no single slope. The squeezed side alone gives a dE/d ln V of −1.57 eV and the stretched side −2.17, and neither counts as a result.", "Its elastic constants didn't settle whether the structure is mechanically stable, and these results are for it with its symmetry kept."]}, "run_times": {"this_property": ["r²SCAN relaxation in a fixed cell, 7 runs (64 atoms, 48 k-points): from 77 s (6 steps) to 1.8 min (7 steps) on 16 vCPUs (AMD EPYC), summing to 11 min.", "r²SCAN single point with band energies, 3 runs (64 atoms, 15 k-points, bands at 43 k-points): 36 to 39 s each on 16 vCPUs (AMD EPYC), summing to 1.9 min.", "Together these used 3.4 vCPU-hours."]}}